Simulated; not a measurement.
{"formula": "Eu(TeO3)I", "space_group": "P2_1/c", "property": "magnetic ground state among collinear orders", "method": {"name": "r²SCAN+rVV10", "program": "dft", "known_error": "On compounds whose moments are Eu's in our tests, it told rightly whether a magnet has a net moment or is an antiferromagnet in 40 of 65, gave a net moment to 25 of the 51 antiferromagnets, and gave moments to all 6 that have no magnetic order. Its competing phases and elements may have used any of our builds. Put on one zero, their energies agreed within 0.13 meV per atom in nine of ten, but about one magnetic run in fifty ended in another state."}, "notes": ["The moments are spins alone, and a site's is that within a sphere whose radius is about 0.4 of its atom's shortest bond.", "A label such as O1 counts that element's sites, in the structure's order.", "The values with spin–orbit coupling rest on a further run, with no atom moved and the spins started along c. All the others leave it out.", "r²SCAN puts Eu's filled 4f levels too high, which narrows the gap of a compound of divalent Eu or closes it, and its volume can be 5% too small. It also binds trivalent Eu too weakly, by about 0.6 eV for each Eu atom beyond its usual error, in our test against measurement.", "The ground state's band edges weren't searched for again with spin–orbit coupling, so its gap with that may be too wide. The ground state's two gaps alone don't show whether spin–orbit coupling has inverted the bands.", "Beside the open 4f shell of trivalent Ce, Eu or Yb, the gap in r²SCAN+rVV10 usually opens at the 4f levels, and was 4 to 8 times too narrow in our tests on five oxides."], "caution": "Some of these results are doubtful; see the notes after them.", "structure": {"cell": {"a": 8.976, "b": 6.84, "c": 8.142, "beta": 104.17}, "sites": [["Eu", "4e", 0.0773, 0.1544, 0.3166], ["Te", "4e", 0.2377, 0.684, 0.5128], ["I", "4e", 0.3724, 0.1704, 0.6405], ["O", "4e", 0.0559, 0.6598, 0.9583], ["O", "4e", 0.1241, 0.0118, 0.8731], ["O", "4e", 0.1934, 0.62, 0.7202]], "relaxed_in": "r²SCAN+rVV10", "starting_structure": "a guess, made by putting other elements into another crystal's structure, and relaxing or resizing it with learned potentials"}, "values": {"magnetic_order": "ferromagnetic", "kind_of_order_is_decided_in_this_method": false, "net_moment_μB_per_formula_unit": 6.0, "magnetisation_T": 0.58, "site_moments_μB": {"Eu": 6.08, "I": -0.14, "O1": -0.04, "O2": -0.04}, "with_spin_orbit": {"sizes_of_spin_moments_μB": {"Eu": 6.06}, "net_spin_moment_μB_per_formula_unit": 6.02}, "without_it_on_the_same_k_points": {"sizes_of_spin_moments_μB": {"Eu": 6.08}, "net_spin_moment_μB_per_formula_unit": 6.0}, "list_of_orders": [{"order": "parallel spins", "energy_meV_per_magnetic_atom": 0}, {"order": "spins opposed in none of the Eu–Eu pairs at 3.75 Å, none at 4.16 Å and all at 7.74 Å", "energy_meV_per_magnetic_atom": 0.9}, {"order": "spins opposed in none of the Eu–Eu pairs at 3.75 Å, half at 4.16 Å and none at 7.74 Å", "energy_meV_per_magnetic_atom": 4.5}, {"order": "spins opposed in all of the Eu–Eu pairs at 3.75 Å, all at 4.16 Å and none at 7.74 Å", "energy_meV_per_magnetic_atom": 5.2}]}, "ground_state": {"method": "r²SCAN+rVV10", "program": "dft", "energy_above_hull_meV_per_atom": 0}, "notes_on_the_results": {"notes": ["By their coarse meshes of k-points, the list's energies can be several meV off.", "Its Eu has a moment of about 6 μB, which marks it as trivalent, or nearly so. The real trivalent ion has no moment in its ground state, since its orbital moment, which is left out here, cancels its spin. r²SCAN+rVV10 also puts its one empty majority-spin 4f level at or just above the Fermi level, which closes any real gap or makes it far too narrow.", "The magnetic order is undecided, since the lowest states are too close to rank with confidence. One of them has opposed spins and no net moment, and the values are for another.", "This is the lowest state found from 15 collinear starts. The list's distances and energies, per Eu, are from rougher runs with fewer k-points, on the structure relaxed from parallel spins. With the full k-points, and relaxed only where that promised a gain, the best other state lies 0.9 meV per Eu higher. The list leaves out further states, from +5.5 up."]}}